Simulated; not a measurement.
{"formula": "CdSbP", "space_group": "C2", "property": "doping limits", "method": {"name": "r²SCAN+rVV10 supercells of the charged native defects, at one k-point, corrected for their size, and set against HSE06's band edges", "program": "VASP 6.6.1, with our DFT code for the band edges and the permittivity, and pydefect 0.10.1 for the correction", "known_error": "Where two crystals' limits differed by 0.75 eV or more, the one with the lower value had reached the higher measured carrier density in 26 of 26 p-type pairs, mostly against three oxides, and 36 of 47 n-type ones, and in wide gaps the limits can be too hopeful by 0.7 eV or more."}, "notes": ["A limit is the Fermi level at which the first of these native defects costs nothing, and says nothing of whether a dopant dissolves or is shallow."], "caution": "The crystal's structure or ground state is in some doubt; see the notes after the results.", "values": {"host_band_gap_eV": 0.71, "p_type_limit_above_valence_band_eV": 0.04, "n_type_limit_below_conduction_band_eV": -0.37, "growth_for_these_limits": "the only one that competing phases leave"}, "structure": {"cell": {"a": 4.75, "b": 11.494, "c": 6.212, "beta": 111.72}, "sites": [["Cd", "2a", 0, 0, 0], ["Cd", "2b", 0, 0.3053, 0.5], ["Sb", "4c", 0.0273, 0.6653, 0.7815], ["P", "4c", 0.1934, 0.358, 0.1681]], "relaxed_in": "r²SCAN+rVV10", "starting_structure": "a calculated one from the Alexandria database"}, "ground_state": {"method": "r²SCAN+rVV10", "program": "our DFT code", "energy_above_hull_meV_per_atom": 64, "magnetic_order": "none"}, "repeats": [{"of": "the study of doping limits", "report": ["With r²SCAN+rVV10, our DFT code recomputed the defects that set a limit in VASP, or come within 0.15 eV of that, on VASP's structures, with its own PAW files and elemental energies. The conditions of growth, the permittivity and HSE06's shift of the band edges weren't recomputed. Our DFT code's orbitals weren't examined, so VASP's runs decide which states count, and which of them move with a band edge. VASP's values are in brackets. Counted from its band edge into the gap, the p-type limit is 0.06 eV (0.04) and the n-type limit is −0.39 eV (−0.37)."], "run_times": {"this_calculation": ["Our DFT code, r²SCAN+rVV10 single point, 3 runs (1 k-point): from 33 s (47 atoms, charged cell) to 41 s (48 atoms) on 4 vCPUs (Intel Xeon), summing to 1.9 min.", "pydefect, finite-size charge corrections, 2 runs: 2 to 3 s each on 4 vCPUs (AMD EPYC).", "Our DFT code, r²SCAN+rVV10 single point with band energies (6 atoms, 180 k-points, bands at 4 k-points): 20 s on 4 vCPUs (Intel Xeon).", "Together these used 9.2 vCPU-minutes."]}}], "notes_on_the_results": {"notes": ["The limits are from vacancies of Cd, Sb and P; the vacancies of whole Sb₂ and P₂ groups; interstitial Cd, Sb and P; the antisites Cd on Sb, Cd on P, Sb on Cd, Sb on P, P on Cd and P on Sb. Net charges are in brackets, with any spin. The elements' usual charges are no guide here, so each is taken with its electrons paired at growing charges of both signs, up to one that is too great for it, and beyond 4 only as far as its ions' full charges lead. Unpaired electrons are tried where one of those states has a level for them. A listed state needn't be the defect's stable one anywhere in the gap, and at a high charge may include carriers that the host traps beside it. A defect that rebuilds its bonds in a way that wasn't calculated may cost less, which would make a limit too hopeful. No group was calculated as an interstitial. The supercell has 48 atoms, and its images lie 11.5 Å apart. There, at one mean-value k-point, away from Γ, VASP relaxed 191 defect structures with PBEsol, and then, with r²SCAN+rVV10, each defect's best at each charge that it held. A relaxation stops, often at its first step in the second functional, once it is predicted to gain under 4 meV more in the first or 8 meV in the second, and that gain is counted. One that runs out of steps may have up to 50 meV left. The size correction (after Kumagai and Oba) uses a static permittivity of 19 to 24 by axis.", "Aligned by the mean electrostatic potential, HSE06's valence-band top lies 0.14 eV below r²SCAN+rVV10's, and its conduction-band bottom 0.13 eV above r²SCAN+rVV10's, whose gap is 0.45 eV with the supercell's settings. These values leave out spin–orbit coupling, which hardly changes the ground state's gap. The chemical potentials are bounded by the crystal's competing phases, calculated in our DFT code with r²SCAN+rVV10 at 0 K. Any lower form of its own formula is ignored. These energies put the crystal 64 meV per atom above its competing phases of other formulas, so it is taken as level with them, which narrows the chemical potentials' range or fixes them. No growth is in equilibrium with so unstable a crystal. Its own atoms' chemical potentials are on average 0.06 eV higher than those that are used, and one element's may be many times that, which could shift a limit either way.", "p-type limit: 0.04 eV, counted from the valence-band top into the gap. With the Fermi level there, interstitial Cd (2+) costs nothing. By HSE06's edges that is too near the edge to tell whether p-type doping is hindered. This is with chemical potentials, counted from the elements at 0 K, of −0.16 eV for Cd, 0.00 eV for Sb and −0.18 eV for P, in equilibrium with elemental Sb, solid CdP₂ from the Materials Project and solid CdSb from the Materials Project.", "In that growth, with the Fermi level at the valence-band top, the formation energies, in the order in which the donors would pin it, are −0.09 eV for interstitial Cd (2+), 0.64 eV for interstitial Sb (3+), 1.02 eV for Sb on Cd (3+), 0.75 eV for interstitial Sb (2+, spin 1/2), 1.61 eV for interstitial Sb (4+, spin 1/2), 0.81 eV for Sb on Cd (2+, spin 1/2), 1.26 eV for the P₂ vacancy (3+, spin 1/2), 0.86 eV for the P₂ vacancy (2+), 2.17 eV for interstitial Sb (5+), 1.32 eV for interstitial P (3+), 0.92 eV for interstitial P (2+, spin 1/2), 1.47 eV for P on Cd (3+), 1.51 eV for Cd on Sb (3+), 0.51 eV for Sb on Cd (+), 1.59 eV for Cd on P (3+), 0.55 eV for interstitial Cd (+, spin 1/2), 1.15 eV for Cd on Sb (2+, spin 1/2), 0.66 eV for interstitial P (+), 0.69 eV for the P vacancy (+), 1.62 eV for P on Cd (2+, spin 1/2), 0.86 eV for Cd on P (+), 0.87 eV for the Sb vacancy (+), 0.89 eV for Cd on Sb (+), 0.92 eV for interstitial Sb (+), 1.39 eV for the P₂ vacancy (+, spin 1/2), 1.40 eV for P on Cd (+) and 2.55 eV for the Sb₂ vacancy (+, spin 1/2). Where a defect costs more at a greater charge, by these energies it never takes that charge with the Fermi level in the gap. Interstitial Cd (2+) has 2 P at 2.71 to 3.02 Å, 3 Sb at 3.02 to 3.09 Å and 1 Cd at 3.18 Å.", "n-type limit: −0.37 eV, counted from the conduction-band bottom into the gap, and so inside the band. Only with the Fermi level there would the Cd vacancy (2−) cost nothing. This is in the same growth.", "In that growth, with the Fermi level at the conduction-band bottom, the formation energies, in the order in which the acceptors would pin it, are 0.73 eV for the Cd vacancy (2−), 2.16 eV for Cd on P (3−), 2.22 eV for P on Cd (3−), 3.01 eV for the P₂ vacancy (4−), 3.83 eV for the Sb vacancy (5−), 3.15 eV for the Sb vacancy (4−, spin 1/2), 2.40 eV for the P vacancy (3−), 1.66 eV for Sb on P (2−), 4.18 eV for the P₂ vacancy (5−, spin 1/2), 2.62 eV for Sb on Cd (3−), 2.62 eV for Cd on Sb (3−), 2.63 eV for the P₂ vacancy (3−, spin 1/2), 1.83 eV for Sb on Cd (2−, spin 1/2), 1.86 eV for Cd on P (2−, spin 1/2), 1.87 eV for P on Cd (2−, spin 1/2), 2.84 eV for Sb on P (3−, spin 1/2), 3.85 eV for Sb on P (4−), 1.94 eV for Cd on Sb (2−, spin 1/2), 2.92 eV for the Sb vacancy (3−), 2.03 eV for the P vacancy (2−, spin 1/2), 1.03 eV for interstitial P (−), 3.40 eV for interstitial Sb (3−), 1.24 eV for Sb on Cd (−), 2.54 eV for interstitial Sb (2−, spin 1/2), 2.61 eV for the Sb vacancy (2−, spin 1/2), 2.77 eV for the P₂ vacancy (2−), 1.50 eV for Cd on P (−), 1.57 eV for interstitial Sb (−), 1.65 eV for Cd on Sb (−), 1.70 eV for P on Cd (−), 1.74 eV for the P vacancy (−), 1.75 eV for the Sb vacancy (−) and 2.33 eV for the P₂ vacancy (−, spin 1/2). Where a defect costs more at a greater charge, by these energies it never takes that charge with the Fermi level in the gap. Around the Cd vacancy (2−), its 2 nearest P (at first 2.62 Å away) move about 0.05 Å inwards, and its 2 nearest Sb (at first 2.95 Å away) move about 0.1 Å inwards.", "The Cd vacancy (2+), the Cd vacancy (+), the Sb vacancy (3+), the Sb vacancy (2+), the P vacancy (3+), the P vacancy (2+), the Sb₂ vacancy (2+), the P₂ vacancy (4+), interstitial Cd (4+), interstitial Cd (3+), Cd on P (5+), Cd on P (2+), Cd on P (4+), Sb on P (2+), Sb on P (+), P on Sb (2+) and P on Sb (+) are left out, since each doesn't hold that charge here, and takes electrons from the valence band or from distant atoms. The Cd vacancy (4−), the Cd vacancy (3−), the Sb₂ vacancy (2−), the Sb₂ vacancy (−), interstitial Cd (2−), interstitial Cd (−), interstitial P (3−), interstitial P (2−), Sb on P (−), P on Cd (5−), P on Cd (4−), P on Sb (2−) and P on Sb (−) are left out, since each doesn't hold that charge here, and gives electrons to the conduction band or to distant atoms. Whether a defect holds a charge was tested only in PBEsol or r²SCAN, so a state that is left out might be held with the Fermi level between r²SCAN's band edge and HSE06's. Both limits lie beyond r²SCAN's own band edges, so such a state could pin the Fermi level sooner. A hole or an electron in a wide orbital that is made of a band's own states is taken to move with that band's edge from r²SCAN to HSE06. The formation energies above include that change, which is 0.14 eV for the Sb₂ vacancy (+, spin 1/2), 0.14 eV for the P₂ vacancy (3+, spin 1/2), 0.28 eV for interstitial Sb (5+), 0.14 eV for interstitial Sb (4+, spin 1/2), 0.28 eV for interstitial P (3+), 0.14 eV for interstitial P (2+, spin 1/2), 0.28 eV for Cd on Sb (3+), 0.14 eV for Cd on Sb (2+, spin 1/2), 0.28 eV for Cd on P (3+), 0.28 eV for Sb on Cd (3+), 0.14 eV for Sb on Cd (2+, spin 1/2), 0.14 eV for P on Cd (2+, spin 1/2), 0.13 eV for the Sb vacancy (2−, spin 1/2), 0.25 eV for the P₂ vacancy (2−), 0.13 eV for the P₂ vacancy (−, spin 1/2), 0.13 eV for the P₂ vacancy (5−, spin 1/2), 0.25 eV for interstitial Sb (3−), 0.13 eV for interstitial Sb (2−, spin 1/2), 0.25 eV for Cd on Sb (3−), 0.25 eV for Sb on Cd (3−), 0.13 eV for Sb on Cd (2−, spin 1/2), 0.25 eV for Sb on P (2−), 0.50 eV for Sb on P (4−) and 0.38 eV for Sb on P (3−, spin 1/2).", "The remaining notes are on the crystal's structure and ground state.", "In r²SCAN+rVV10, a gap as narrow as this crystal's is often half the real one, or less."]}, "run_times": {"this_property": ["Our DFT code, r²SCAN single point, 2 runs (6 atoms): 9 s (60 k-points) and 45 s (240 k-points) on 4 vCPUs.", "Our DFT code, r²SCAN single point with band energies, 4 runs (6 atoms, 160 k-points): from 8 s (bands at 20 k-points) to 34 s (bands at 244 k-points) on 4 vCPUs (Intel Xeon), summing to 75 s.", "Our DFT code, HSE06 single point with band energies (6 atoms, 108 k-points, bands at 7 k-points): 2.8 min on 16 vCPUs (Intel Xeon).", "Our DFT code, r²SCAN single point with band energies (6 atoms, 180 k-points, bands at 4 k-points): 12 s on 4 vCPUs (Intel Xeon).", "Our DFT code, r²SCAN DFPT Γ-point phonons, permittivity and Born charges with their ground state (6 atoms, 160 k-points, 1,089-point k-mesh for the density and further k-points of its own for the field's response): 6.4 min on 16 vCPUs (Intel Xeon).", "pydefect, finite-size charge corrections, 254 runs: 1 to 3 s each on 4 vCPUs, summing to 8.6 min.", "Its runs, timed or not, include those on the perfect crystal, and any on an element, but not those behind its hull of competing phases."]}}